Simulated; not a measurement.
{"formula": "CaAl2O(BO3)2", "space_group": "R-3c", "property": "vacancy", "of": {"defect": "O vacancy", "site": ["O", "6a", 0, 0, 0.25], "charge": 0}, "method": {"name": "r²SCAN supercell, relaxed in a fixed cell", "program": "dft", "known_error": "In 25 pure metals the vacancy's energy was 0.3 eV from the measured one on average and up to 1.1 eV off, and O's in twelve oxides 0.8 eV and up to 1.9; no alloy or metallic compound was checked, and of magnetic compounds only two oxides, whose O vacancies were 0.3 and 0.9 eV too high."}, "notes": ["It is in a supercell of 96 atoms that repeats every 9.6 Å.", "In the compound the chemical potential of O is at most its element's, and wherever it is lower, the vacancy costs less by as much.", "Only the neutral defect was calculated, though in a crystal with a gap a charged one may cost less.", "An element's sites are numbered in the order in which the structure lists them.", "The remaining notes are on the crystal's structure and ground state.", "The gap in r²SCAN is typically 20 to 30% too narrow, by our tests."], "values": {"formation_energy_with_its_atom_put_in_its_element_eV": 5.91, "the_same_with_no_atom_moved_eV": 6.6, "element_as": "O₂ molecules", "change_of_net_moment_muB": 0.0}, "structure": {"cell": {"a": 4.821, "c": 46.675}, "sites": [["Ca", "6b", 0, 0, 0], ["Al", "12c", 0, 0, 0.2141], ["B", "12c", 0, 0, 0.1343], ["O", "6a", 0, 0, 0.25], ["O", "36f", 0.0316, 0.4032, 0.0314]], "relaxed_in": "r²SCAN", "starting_structure": "a calculated one from the Materials Project"}, "ground_state": {"method": "r²SCAN", "program": "dft", "energy_above_hull_meV_per_atom": 20, "magnetic_order": "none"}, "notes_on_the_results": {"notes": ["Of the sites that DFT relaxed, the cheapest is O1.", "Relaxing moves the nearest atoms: 2 Al by 0.31 Å inwards. The only distance that shortens by 0.4 Å or more, to under 3.6 Å, is Al–Al, from 3.35 to 2.73 Å.", "The crystal's gap in r²SCAN is 5.46 eV, and the vacancy leaves 2.0 electrons in it, about 1.4 eV above the valence band.", "A learned potential (PET-OMat) gave DFT its first guesses, and found no other low minimum by pushing the atoms around this vacancy. From the undistorted crystal, DFT reached the same energy. Also relaxed: O2, 0.67 eV higher (its largest move is O's 0.40 Å, its shortest new contact is Al–B at 2.35 Å and its highest filled level lies about 1.2 eV above the valence band)."]}, "run_times": {"this_property": ["The learned potential PET-OMat, relaxations of a supercell with a vacancy (95 atoms, 2 defect positions): 2.2 min on 16 vCPUs (AMD EPYC).", "r²SCAN relaxation in a fixed cell, 5 runs (4 k-points): from 10 s (96 atoms, 5 steps) to 31 s (95 atoms, 8 steps) on 16 vCPUs, summing to 90 s.", "r²SCAN single point, 10 runs (95 atoms): from 11 s to 30 s (both of those: 4 k-points, spin-polarised) on 16 vCPUs (Intel Xeon), summing to 3.5 min.", "r²SCAN single point, 3 runs: from 9 s (24 atoms, 16 k-points) to 41 s (95 atoms, 4 k-points) on 4 vCPUs, summing to 67 s.", "Together these used 2.0 vCPU-hours.", "Its runs, timed or not, include those on the perfect crystal, but not any shared ones behind its element's energy."]}}